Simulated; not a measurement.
{"formula": "BaAuIn6", "space_group": "P4/mmm", "property": "orbital make-up of the electronic states", "method": {"name": "r²SCAN, with Löwdin's projections of the states", "program": "our DFT code", "known_error": "In our tests on 61 crystals, our DFT code and VASP agreed within 0.05 eV on a centre and 1 point on a share nine times in ten, but another choice of orbitals often changes a share by 10 to 60% of itself, and typically moves a centre by 0.1 eV, or by 0.3 for an early metal's d and 0.7 for a metal's p."}, "notes": ["Our DFT code projects the states on free atoms' orbitals, made orthogonal by Löwdin's method, and our own script averages over energy, so counts and shares are approximate.", "A shell's centre is the mean energy of the middle 80% of its filled states, over all its element's atoms, and its marks are the means around their 10% and 90% points. Its count includes its share of the bonds, so a formally empty shell has one too.", "Energies are from the Fermi level, and states are counted down to −12 eV, or −17 for Ba 5p, In 5s and In 5p. A shell may have gaps between its marks, so its centre is a mean and needn't be a level. Weight in a distant band can pull a mark far out, and the centre too.", "Densities of states are of both spins, and are converged to about 5%, except beside narrow peaks and in dips. Those at the Fermi level are averaged over about 0.1 eV, so beside a steep edge they take in its tail.", "The rest of the states lies in shells that aren't named, such as most elements' outer s, or in no orbital, as between the atoms. Most metals' empty p shells aren't projected on, so their neighbours' counts and shares take in part of that weight.", "The empty d shell of Ba is projected on for the shares, and not for the counts.", "The d shell of Ba is wide enough to take in part of the neighbours' states, so its weight at the Fermi level can be too high.", "These states are calculated without spin–orbit coupling, which would split Au 5d, Ba 5p and In 5p."], "structure": {"cell": {"a": 4.954, "c": 8.973}, "sites": [["Ba", "1a", 0, 0, 0], ["Au", "1b", 0, 0, 0.5], ["In", "2h", 0.5, 0.5, 0.1554], ["In", "4i", 0, 0.5, 0.3326]], "relaxed_in": "r²SCAN", "starting_structure": "a calculated one from the Alexandria database"}, "values": {"filled_shells": {"Ba 5p": {"electrons_per_atom": 6.0, "centre_eV": -14.25, "lower_mark_eV": -14.4, "upper_mark_eV": -14.0}, "Au 5d": {"electrons_per_atom": 9.6, "centre_eV": -5.1, "lower_mark_eV": -6.0, "upper_mark_eV": -3.9}, "In 5s": {"electrons_per_atom": 1.1, "centre_eV": -5.76, "lower_mark_eV": -8.6, "upper_mark_eV": -1.9}, "In 5p": {"electrons_per_atom": 2.2, "centre_eV": -3.12, "lower_mark_eV": -7.5, "upper_mark_eV": -0.6}}, "states_at_the_fermi_level_per_eV_per_atom": 0.3, "mean_states_per_eV_per_atom_in_ranges_from_the_fermi_level": {"−1.5 to 0 eV": 0.39, "−0.3 to 0 eV": 0.32, "0 to 0.3 eV": 0.29, "0 to 1.5 eV": 0.35}, "shares_at_the_fermi_level_percent": {"In 5p": 62, "In 5s": 16, "Ba 5d": 14, "Au 5d": 3, "the rest": 5}, "states_at_the_fermi_level_per_eV_per_atom_of_its_element": {"Ba 5d": 0.33, "Au 5d": 0.06, "In 5s": 0.064, "In 5p": 0.25}}, "ground_state": {"method": "r²SCAN", "program": "our DFT code", "energy_above_hull_meV_per_atom": 8, "magnetic_order": "none"}, "notes_on_the_results": {"notes": ["Within 1.5 eV of the Fermi level the density of states, per eV and atom and averaged over about 0.1 eV, is highest (0.60) at +1.20 eV. Within 1.5 eV of the Fermi level it is lowest (0.23) at +0.55 eV."]}, "run_times": {"this_property": ["Our DFT code, r²SCAN single point with density of states, 2 runs (8 atoms, 196 k-points, 1,352-point k-mesh for the density of states): 17 to 18 s each on 16 vCPUs (AMD EPYC).", "Of these, the runs added for the analysis of the shells (methods run: r²SCAN) used 4.8 vCPU-minutes.", "Of these, the runs added for the analysis of the Fermi level (methods run: r²SCAN) used 4.5 vCPU-minutes.", "A calculation may also rest on runs that weren't added for it."]}}